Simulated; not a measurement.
{"formula": "CaLaCr2O6", "space_group": "Pmn2_1", "property": "piezoelectric response", "method": {"name": "PBEsol+U (U = 2.8 eV on Cr), from the Berry phases and stresses of strained cells, the Born charges and the vibrations at Γ, at 0 K, in its magnetic order and averaged over that order's domains", "program": "dft", "known_error": "In our tests of r²SCAN on three crystals like wurtzite, d₃₃ was 2 to 20% from the measured one, and a soft crystal's coefficients, or those whose electrons' and atoms' parts largely cancel, can be much further off; none of those tests was on a magnet or was in PBEsol+U."}, "notes": ["The coefficients are the independent ones of one structural domain, in Voigt's notation, with x along a and y in the plane of a and b. e is for a held strain, and d for a free crystal. Both change sign in the inverted crystal.", "The remaining notes are on the crystal's structure and ground state.", "In our tests on oxides, the gap in r²SCAN with a U missed measured ones by 0.5 eV on average, and was about as often too wide as too narrow.", "r²SCAN+U can choose the wrong magnetic order, or give one to a crystal that really has none."], "caution": "Some of these results are doubtful; see the notes after them.", "values": {"largest_longitudinal_e_C_per_m2": null, "largest_longitudinal_d_pC_per_N": null, "largest_shear_d_pC_per_N": null, "size_of_hydrostatic_d_pC_per_N": null, "largest_longitudinal_g_mV_m_per_N": null, "largest_thickness_coupling_k2_percent": null, "largest_shear_thickness_coupling_k2_percent": null, "largest_clamped_film_e31f_C_per_m2": null, "largest_harvesting_figure_GPa": null, "e_C_per_m2": null, "d_pC_per_N": null}, "structure": {"cell": {"a": 7.723, "b": 5.372, "c": 5.375}, "sites": [["Ca", "2a", 0, 0.2157, 0], ["La", "2a", 0, 0.7287, 0.4919], ["Cr", "4b", 0.2496, 0.2512, 0.4942], ["O", "2a", 0, 0.2602, 0.5642], ["O", "2a", 0, 0.764, 0.9352], ["O", "4b", 0.2132, 0.4653, 0.2083], ["O", "4b", 0.2189, 0.9705, 0.2732]], "relaxed_in": "r²SCAN+U (U = 1 eV on Cr)", "starting_structure": "a calculated one from the Materials Project"}, "ground_state": {"method": "r²SCAN+U", "program": "dft", "energy_above_hull_meV_per_atom": 23, "magnetic_order": "antiferromagnetic"}, "notes_on_the_results": {"notes": ["In r²SCAN+U the gap is under 0.3 eV, so the crystal was relaxed again in PBEsol+U, with a U of 2.8 eV on Cr. These results are for that crystal, and the structure that is given is the one from which it began. The new cell is 1.4% smaller, and its gap on the k-mesh is 0.21 eV. Part of any difference from a crystal whose values are in another functional is then the functional's.", "The numbers that follow are only as calculated, and are too unsure to count as results. In PBEsol+U the least direct gap is only 0.29 eV, under our limit of 0.3 eV, below which the response to a field may not be converged.", "Piezoelectric stress coefficients, with x along a and y in the plane of a and b: e₁₅ = −0.06, e₂₄ = −0.35, e₃₁ = −0.55, e₃₂ = −0.03 and e₃₃ = 0.42 C/m². Strain coefficients, for a free crystal, as calculated but too unsure to count: d₁₅ = −0.6, d₂₄ = −3.8, d₃₁ = −3.3, d₃₂ = 0.1 and d₃₃ = 2.8 pC/N.", "Elastic constants, with the atoms free and no field: C₁₁ = 289, C₁₂ = 131, C₁₃ = 140, C₂₂ = 284, C₂₃ = 136, C₃₃ = 312, C₄₄ = 91.6, C₅₅ = 91.8 and C₆₆ = 104 GPa.", "The longitudinal e is largest in size along c, at +0.42 C/m². Of that, −0.01 comes from the electrons with the atoms held, and +0.43 from the atoms' shifts, to which the vibration at 174 cm⁻¹ (53% La, 27% O and 20% Cr, by kinetic energy) gives +0.44.", "A plate's most nearly longitudinal thickness vibration has a coupling k² of up to 0.2%, with the plate's normal along c. Along it, the static permittivity with the cell held is 37.4, and the stiffness against stretching is 312 GPa. A shear thickness vibration's k² is up to 0.6%, with the normal along (x, y, z) = (0.60, 0.00, 0.80). Its motion is along (x, y, z) = (0.81, 0.00, −0.59), with an e of 0.38 C/m² in size and a stiffness at zero field of 81.0 GPa. The static permittivity along that normal is 32.5.", "In a film that its substrate holds in the plane, the transverse coefficient e₃₁,f, which is the charge on its faces for a stretch in the plane, is up to 0.74 C/m² in size, with the film's normal along c. With that normal, e₃₁,f is −0.74 C/m² for a stretch along (x, y, z) = (1.00, 0.00, 0.00), against −0.21 for one across that. Of the −0.74, −0.23 comes from the electrons with the atoms held, and −0.51 from the atoms' shifts, to which the vibration at 174 cm⁻¹ (53% La, 27% O and 20% Cr, by kinetic energy) gives −0.49. The harvesting figure e₃₁,f²/ε is up to 1.6 GPa, with the normal along c, where the film's relative permittivity is 37.4.", "In size, the largest longitudinal d is 2.8 pC/N, along c. The largest voltage coefficient g of a plate with electrodes on its faces, which is d over the free crystal's permittivity, both along its normal, is 8.4 mV m/N, along c. The largest shear coefficient of any cut is 4.8 pC/N in size, with the field along (x, y, z) = (0.56, 0.00, 0.83), and the shear in a plane that contains the field. The hydrostatic coefficient, which is the polarisation that an equal pressure on all sides gives, is 0.4 pC/N in size. For a field along the polar axis, in whichever sense gives the larger result, the least of the three principal strain coefficients is −2.9 pC/N.", "The remaining notes are on the crystal's structure and ground state.", "In its magnetic order, a distortion strains the crystal by up to 0.7% and shifts atoms by up to 0.03 Å, which is averaged out in the structure that is given."]}, "run_times": {"this_property": ["PBEsol+U single point, 8 runs (40 atoms, spin-polarised): from 23 s (3×3×3 k-mesh) to 81 s (128 k-points) on 16 vCPUs (Intel Xeon), summing to 5.5 min.", "PBEsol+U search for the lowest filling of the orbitals (40 atoms, 8 k-points, spin-polarised, light settings): 17 min on 4 vCPUs (Intel Xeon).", "PBEsol+U relaxation (40 atoms, 48 k-points, spin-polarised, 7 steps): 2.1 min on 16 vCPUs (Intel Xeon).", "PBEsol+U single point with band energies, 4 runs (40 atoms, 96 k-points, spin-polarised): from 62 s (bands at 15 k-points) to 3.5 min (bands at 115 k-points) on 16 vCPUs (Intel Xeon), summing to 7.7 min.", "PBEsol+U DFPT Γ-point phonons, permittivity and Born charges with their ground state (40 atoms, 96 k-points, 7×7×7 k-mesh for the density and further k-points of its own for the field's response, spin-polarised): 25 min on 32 vCPUs (Intel Xeon).", "PBEsol+U single point with Berry-phase polarisation, 9 runs (40 atoms, 6×6×6 k-mesh, spin-polarised): 1.9 to 7.8 min each on 16 vCPUs (Intel Xeon), summing to 40 min.", "Together these used 29 vCPU-hours."]}}